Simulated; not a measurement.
{"formula": "In2Se3", "space_group": "C2/m", "property": "lattice thermal conductivity", "of": {"temperature_K": 300}, "method": {"name": "the phonons' Boltzmann equation with three-phonon, four-phonon and isotope scattering, and wave-like tunnelling between branches, on forces from r²SCAN+rVV10", "program": "The DFT code, phono3py 4.13 and FourPhonon 1.3, with our own scripts for the force constants", "known_error": "In our test of r²SCAN near 300 K on 7 crystals with such strongly damped phonons, it was typically a factor of 1.4 from the measured value, and mostly too low."}, "notes": ["The conductivity is a mean over directions, for the perfect lattice as it is at 0 K, whether or not that survives to this temperature.", "The force constants were fitted to the forces in 142 randomly displaced supercells, with Born charges found by perturbation theory with r²SCAN.", "The strongest bonds set the cubic forces' share, which says little of a loosely held atom.", "The carriers' medians are weighted by the heat that each mode carries, and that of the free path needn't be the product of the other two. These medians follow whichever modes still carry the heat, so more scattering can raise them.", "Branches are counted from the lowest at each wavevector.", "The phonons' mesh has 810 wavevectors, and a listed mode's share of the heat is that of all its equivalent wavevectors together. The modes nearest Γ also stand for the longer waves that the mesh misses, so their shares, and those of the lowest frequencies, depend on the mesh.", "Tunnelling between branches is in the conductivity, and is left out of the shares of the heat and of the medians.", "An element's sites are numbered in the order in which the structure lists them.", "Wavevectors q are in the reciprocal axes of the conventional cell. After ≡ comes the shortest equivalent one."], "caution": "Some of these results are doubtful; see the notes after them.", "structure": {"cell": {"a": 6.817, "b": 11.848, "c": 6.868, "beta": 110.1}, "sites": [["In", "2a", 0, 0, 0], ["In", "2d", 0, 0.5, 0.5], ["In", "4g", 0, 0.347, 0], ["Se", "4i", 0.2486, 0, 0.7366], ["Se", "8j", 0.2447, 0.3376, 0.7663]], "relaxed_in": "r²SCAN+rVV10", "starting_structure": "a calculated one from the Alexandria database"}, "values": {"conductivity_W_per_m_K": 0.84, "conductivity_by_axis_W_per_m_K": {"a": 0.98, "b": 0.71, "c": 0.88}, "principal_conductivities_W_per_m_K": [0.71, 0.83, 0.99], "isotopically_pure_conductivity_W_per_m_K": 0.84, "conductivity_in_100_nm_grains_W_per_m_K": 0.72, "conductivity_by_axis_within_one_100_nm_grain_W_per_m_K": {"a": 0.82, "b": 0.64, "c": 0.74}, "frequency_below_which_heat_is_carried_in_100_nm_grains_cm-1": {"50%": 38, "90%": 141}, "percent_of_heat_by_the_lowest_three_branches_in_100_nm_grains": 60, "lattice_thermal_diffusivity_mm2_per_s": 0.55, "isochoric_heat_capacity_MJ_per_m3_K": 1.54, "heat_carriers": {"median_free_path_nm": 9.2, "median_speed_km_per_s": 1.8, "median_lifetime_ps": 4.9, "percent_of_heat_capacity_that_carries_half_the_heat": 0.76}, "frequency_below_which_heat_is_carried_cm-1": {"50%": 31, "90%": 126}, "percent_of_heat_by_frequency_cm-1": {"0 to 20": 22, "20 to 40": 38, "40 to 60": 15, "60 to 80": 6, "80 to 100": 3, "100 to 120": 4, "120 to 140": 3, "140 to 160": 3, "over 160": 5}, "percent_of_heat_by_branch": {"1": 19, "2": 27, "3": 21, "4": 4, "5": 5, "6": 2, "7 to 30": 22}, "modes_that_carry_the_most_heat": [{"branch": 2, "at": "q = (1/9, 0, −1/9)", "equivalent_wavevectors": 2, "frequency_cm-1": 14, "speed_km_per_s": 2.0, "lifetime_ps": 99, "percent_of_heat": 5.0}, {"branch": 3, "at": "q = (0, 0, 1/9)", "equivalent_wavevectors": 2, "frequency_cm-1": 21, "speed_km_per_s": 3.5, "lifetime_ps": 28, "percent_of_heat": 4.0}, {"branch": 3, "at": "q = (1/9, 0, 0)", "equivalent_wavevectors": 2, "frequency_cm-1": 22, "speed_km_per_s": 3.7, "lifetime_ps": 23, "percent_of_heat": 3.7}, {"branch": 3, "at": "q = (0, 1/5, 0)", "equivalent_wavevectors": 2, "frequency_cm-1": 21, "speed_km_per_s": 3.6, "lifetime_ps": 12, "percent_of_heat": 1.9}, {"branch": 2, "at": "q = (1/9, 1/5, 0)", "equivalent_wavevectors": 4, "frequency_cm-1": 18, "speed_km_per_s": 2.1, "lifetime_ps": 20, "percent_of_heat": 1.8}, {"branch": 2, "at": "q = (0, 1/5, 1/9)", "equivalent_wavevectors": 4, "frequency_cm-1": 18, "speed_km_per_s": 2.1, "lifetime_ps": 19, "percent_of_heat": 1.7}, {"branch": 1, "at": "q = (1/9, 0, −1/9)", "equivalent_wavevectors": 2, "frequency_cm-1": 13, "speed_km_per_s": 1.9, "lifetime_ps": 37, "percent_of_heat": 1.6}, {"branch": 1, "at": "q = (0, 1/5, 1/9)", "equivalent_wavevectors": 4, "frequency_cm-1": 17, "speed_km_per_s": 2.0, "lifetime_ps": 16, "percent_of_heat": 1.3}], "heat_capacity_weighted_anharmonic_linewidth_percent_of_frequency": 6.6, "cubic_forces_at_classical_thermal_displacements_percent_of_harmonic": 21, "four_phonon_percent_of_heat_carrying_phonons_scattering": 12, "tunnelling_percent_of_conductivity": 29}, "measured": ["Measured on In2Se3 (α): thermal conductivity 1.05 W/(m K) (300 K).", "Measured on In2Se3 (β, R-3m): thermal conductivity 4 W/(m K) (in the basal plane, 5 nm thick layer, micro-Raman with FEA).", "Measured on In2Se3 (α1, hexagonal): thermal conductivity 1.05 W/(m K) (300 K, lattice part)."], "ground_state": {"method": "r²SCAN+rVV10", "program": "dft", "energy_above_hull_meV_per_atom": 22, "magnetic_order": "none"}, "notes_on_the_results": {"notes": ["The direction of the lowest principal value lies along b.", "The conductivity would be 11% higher without four-phonon scattering, and unchanged in the relaxation-time approximation.", "Our own correction for the longest sound waves, which phono3py's mesh samples poorly, gives 11% of the conductivity.", "The grains' walls are taken to scatter every phonon. The conductivity in grains includes 0.24 W/(m K) of tunnelling, which was calculated again with the walls' scattering added to the modes' widths. The values by axis within one grain include tunnelling.", "Tunnelling isn't calculated again for the mean values without four-phonon scattering and with one isotope of each element, but is held at 0.24 W/(m K).", "By the fitted force constants, the lowest optical mode at Γ is 43 cm⁻¹, with 71% of its kinetic energy on In (44% on In1 and 26% on In3) and 29% on Se (18% on Se2 and 11% on Se1); and the lowest mode of the waves that double the cell, at the zone-boundary point q = (1, 0, 0) ≡ (0, 1, 0), is 26 cm⁻¹, with 57% of its kinetic energy on In (44% on In3) and 43% on Se (27% on Se1 and 16% on Se2). Under 40 cm⁻¹ the fit can be off by tens of cm⁻¹, and can hide a weak instability. A mode can be low because its atoms are heavy, so these shares needn't show which atom is held most loosely.", "At 300 K its phonons are strongly damped. Heat then also shifts their frequencies, which is left out, and can change the value by a third or more.", "A separate calculation of its harmonic spectrum, by frozen waves, found no imaginary mode at its own wavevectors.", "The remaining notes are on the crystal's structure and ground state.", "The crystal lies 22 meV per atom above another structure of this formula, one built by analogy with a form of In₂S₃, in space group I4_1/amd.", "Another structure of this formula, a measured one (COD 2106380) in space group P6_1, lies 17 meV per atom below the crystal.", "At its size, the gap in r²SCAN+rVV10 is typically 20 to 40% too narrow, by our tests, and can be under half the real one."]}, "run_times": {"this_property": ["Drawing of randomly displaced supercells: 1 s on 4 vCPUs (Intel Xeon).", "r²SCAN+rVV10 single point, 146 runs: from 7 s (30 atoms, 9 k-points) to 58 s (50 atoms, 2×2×2 k-mesh) on 16 vCPUs, summing to 39 min.", "r²SCAN DFPT permittivity and Born charges with their ground state (10 atoms, 180 k-points, further k-points of its own for the field's response): 2.5 min on 16 vCPUs (Intel Xeon).", "phono3py and FourPhonon, phonon Boltzmann transport with three-phonon scattering and randomly sampled four-phonon processes, after a fit of force constants to given forces (10 atoms, 810 three-phonon q-points): 6.8 min on 16 vCPUs (AMD EPYC).", "Together these used 13 vCPU-hours."]}}